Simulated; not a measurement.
{"formula": "AsSeCl", "space_group": "P3m1", "property": "effective masses", "method": {"name": "r²SCAN+rVV10 without spin–orbit coupling or phonons, as the bare bands' conductivity masses, averaged over each edge's carriers at 300 K", "program": "The DFT code and BoltzTraP2 26.3.1", "known_error": "In our tests against HSE06 with spin–orbit coupling, r²SCAN's mean masses were 8% off for the electrons of 12 semiconductors and 13% off for the holes of nine, which were mostly too light."}, "notes": ["A carrier's mass is the harmonic mean over directions.", "The distance to the next band is the least at one k-point, among the states within 0.1 eV of the edge.", "Coordinates of k are in the reciprocal axes of the conventional cell.", "The remaining notes are on the crystal's structure and ground state.", "The gap in r²SCAN+rVV10 is typically 20 to 30% too narrow, by our tests."], "structure": {"cell": {"a": 3.703, "c": 6.044}, "sites": [["As", "1a", 0, 0, 0], ["Se", "1b", "1/3", "2/3", 0.2395], ["Cl", "1c", "2/3", "1/3", 0.7212]], "relaxed_in": "r²SCAN+rVV10", "starting_structure": "a calculated one from the Alexandria database"}, "values": {"electron_mass_mₑ": 0.32, "electron_masses_by_direction_mₑ": {"in the ab plane": 0.24, "along c": 1.1}, "electron_density_of_states_mass_mₑ": 0.37, "effective_density_of_conduction_states_at_300_K_per_cm3": 5.6e+18, "conduction_bottom_at": "A", "distance_to_the_next_conduction_band_eV": 0.75, "hole_mass_mₑ": 0.94, "hole_masses_by_direction_mₑ": {"in the ab plane": 1.0, "along c": 0.84}, "hole_density_of_states_mass_mₑ": 2.6, "effective_density_of_valence_states_at_300_K_per_cm3": 1e+20, "valence_top_at": "near k = (0.07, 0, 0.49)", "distance_to_the_next_valence_band_eV": 1.38}, "ground_state": {"method": "r²SCAN+rVV10", "program": "dft", "energy_above_hull_meV_per_atom": 30, "magnetic_order": "none"}, "notes_on_the_results": {"notes": ["The remaining notes are on the crystal's structure and ground state.", "Another structure of this formula, one built by analogy with a form of AsSeI, in space group P2_1/c, whose strongest bonds, judged by their lengths, form chains, lies 13 meV per atom below the crystal."]}, "run_times": {"this_property": ["r²SCAN+rVV10 single point with band energies, 6 runs (3 atoms, 144 k-points): from 6 s (bands at 1 k-point) to 14 s (bands at 260 k-points) on 4 vCPUs (Intel Xeon), summing to 60 s.", "BoltzTraP2, band interpolation and Boltzmann transport (3 atoms, 2 bands, 582 irreducible k-points): 14 s on 4 vCPUs (AMD EPYC).", "Together these used 4.9 vCPU-minutes."]}}